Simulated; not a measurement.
{"formula": "Ca2PN3", "space_group": "Cmce", "property": "effective masses", "method": {"name": "r²SCAN without spin–orbit coupling or phonons, as the bare bands' conductivity masses, averaged over each edge's carriers at 300 K", "program": "The DFT code and BoltzTraP2 26.3.1", "known_error": "In our tests against HSE06 with spin–orbit coupling, r²SCAN's mean masses were 8% off for the electrons of 12 semiconductors and 13% off for the holes of nine, which were mostly too light."}, "notes": ["A carrier's mass is the harmonic mean over directions.", "The distance to the next band is the least at one k-point, among the states within 0.1 eV of the edge.", "Coordinates of k are in the reciprocal axes of the conventional cell.", "The remaining notes are on the crystal's structure and ground state.", "The gap in r²SCAN is typically 20 to 30% too narrow, by our tests."], "values": {"electron_mass_mₑ": 0.62, "electron_masses_by_direction_mₑ": {"along b": 0.41, "along c": 0.67, "along a": 1.1}, "electron_density_of_states_mass_mₑ": 0.68, "effective_density_of_conduction_states_at_300_K_per_cm3": 1.4e+19, "conduction_bottom_at": "zone-boundary point k = (0, 1, 0)", "distance_to_the_next_conduction_band_eV": 0.07, "hole_mass_mₑ": 0.89, "hole_masses_by_direction_mₑ": {"along a": 0.43, "along c": 1.1, "along b": 9.6}, "hole_density_of_states_mass_mₑ": 2.6, "effective_density_of_valence_states_at_300_K_per_cm3": 1e+20, "valence_top_at": "Γ", "distance_to_the_next_valence_band_eV": 0.03}, "structure": {"cell": {"a": 5.188, "b": 10.301, "c": 11.25}, "sites": [["Ca", "8f", 0, 0.0524, 0.1424], ["Ca", "8f", 0, 0.1377, 0.5741], ["P", "8f", 0, 0.2445, 0.3349], ["N", "8e", 0.25, 0.2887, 0.25], ["N", "8f", 0, 0.0888, 0.3597], ["N", "8f", 0, 0.1603, 0.9496]], "relaxed_in": "r²SCAN", "starting_structure": "a calculated one from the Materials Project"}, "ground_state": {"method": "r²SCAN", "program": "dft", "energy_above_hull_meV_per_atom": 0, "magnetic_order": "none"}, "run_times": {"this_property": ["r²SCAN single point with band energies, 6 runs (24 atoms, 30 k-points): from 11 s (bands at 40 k-points) to 43 s (bands at 247 k-points) on 16 vCPUs (AMD EPYC), summing to 2.8 min.", "r²SCAN single point with band energies (24 atoms, 30 k-points, bands at 1 k-point): 6 s on 4 vCPUs (AMD EPYC).", "BoltzTraP2, band interpolation and Boltzmann transport (24 atoms, 8 bands, 653 irreducible k-points): 13 s on 4 vCPUs (Intel Xeon).", "Together these used 46 vCPU-minutes."]}}